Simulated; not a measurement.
{"title": "HCl replacing OH on (*O)₃Si(OH), on amorphous SiO₂ with 4.1 OH per nm², at site 1", "sort": "exchange of an end group", "process": "chemical etching, by neutral molecules or atoms in a vacuum, with no ions, light or solvent", "equation": "(*O)₃Si(OH) + HCl(g) → (*O)₃SiCl + H₂O(g)", "notation": "A star marks an atom that is bound to the rest of the solid, a dot a dangling bond, and (g) one molecule or atom in the gas.", "surface": "amorphous SiO₂ with 4.1 OH per nm². The values are those of this slab's site 1 alone, and a glass's other sites can differ widely, even with the same formula.", "molecules": ["HCl, hydrogen chloride"], "series": [{"series": "A molecule breaks one of a surface atom's bonds (the proton's relay: none; the surface: amorphous SiO₂ with 4.1 OH per nm²; the site: 1; the bond: to OH; the atom's end groups: (OH); the atom's bonds to the solid: 3)", "what_changes": "the etchant", "here": "HCl"}, {"series": "A molecule breaks one of a surface atom's bonds (the etchant: HCl; the surface: amorphous SiO₂ with 4.1 OH per nm²; the site: 1; the bond: to OH; the atom's end groups: (OH); the atom's bonds to the solid: 3)", "what_changes": "the proton's relay", "here": "none"}, {"series": "A molecule breaks one of a surface atom's bonds (the etchant: HCl; the proton's relay: none; the atom's end groups: (OH); the atom's bonds to the solid: 3; the kind of bond: an end group's)", "what_changes": "the surface and its site", "here": "amorphous SiO₂ with 4.1 OH per nm²; site 1; (*O)₃Si(OH); bond to OH"}], "method": {"slab": "The slab was cut from a glass that the learned potential PET-MAD-S 1.6 quenched from the melt, and that r²SCAN+rVV10 relaxed to zero stress. Its lower part is held, and the cut bonds there are capped with H or OH. That potential chose which silanols to condense, and annealed the top, and r²SCAN+rVV10 then chose among several forms. For this record DFT relaxed all but the 34 held atoms of the slab's 101 (Si₂₉H₁₂O₆₀), in a periodic cell of 12.05 by 12.04 Å at 91° (1.45 nm²) that is 25 Å high.", "dft": "Plane-wave PAW DFT, with a cutoff of 540 eV (around which the plane waves fade out), the Γ point alone, Gaussian smearing of 0.01 eV and a dipole correction. Each gas is one molecule in a box, at the same cutoff. Structures were converged on r²SCAN+rVV10's own forces, to 0.03 eV/Å unless a doubt says otherwise, by our optimiser, in which a learned potential only chooses the next point. Each energy is then a single point with a search for lower electronic states, magnetic ones included. The values in HSE06-D3(BJ), rev-vdW-DF2, RPBE and ωB97M-V are such single points on r²SCAN+rVV10's structures, and not those methods' own minima or saddles. RPBE has no dispersion term, so can put a state that dispersion binds, as it does a large adsorbed molecule, far too high.", "search": "Paths were searched with the potential PET-MAD (PET-MAD-S 1.6, learned from r²SCAN without spin), with D3(BJ) added. From 1 choice of reacting atoms it relaxed 166 poses with the bonds half made, tried to climb from 16 of them to saddles, and drove the bonds from 16 other starts, and found 17 paths, repeats included. 3 of the lowest paths were then tried in DFT. Each saddle has a negative curvature in DFT, and was followed down on both sides. A lower path, or another reaction altogether, may exist. Any barrier between the gas and the path's start wasn't searched for in DFT. Beside those counts, a second search from 28 new starts, with another learned potential, offered DFT one further path. The lowest product was also sought by a second search, from new starts. ", "clusters": "A value “on a cluster” is the slab's in ωB97M-V, plus the named method's less ωB97M-V's on H5ClO4Si, which is cut from each structure around the reacting atoms, with H on its 3 cut bonds. A gas is its own cluster. Those runs are the DFT code's, all-electron and scalar-relativistic, with the functionals in x2c-TZVPPall with added diffuse functions, and with no counterpoise correction. CCSD(T) is on restricted Hartree–Fock orbitals, with a frozen core and frozen natural orbitals, in x2c-TZVPPall, and MP2 adds the step to x2c-QZVPPall with diffuse functions, without extrapolating. Whatever the cluster leaves out, such as most of a molecule's binding by dispersion, stays the hybrid's. As a test of the cut, the change from r²SCAN+rVV10 to ωB97M-V in the barrier differs by 0.01 eV between cluster and slab, or 1% of that value. The lowest product has a cluster of its own, around its reacting atoms and any other changed bonds, which is cut from the surface before the step too. No test of that cut is given.", "zero_point_terms": "They are harmonic, from the vibrations of 8 atoms at and around the reacting bonds, with all the others held.", "warnings": "The optimiser's points go through the program's interface for dynamics, which can warn of a trajectory's energy whenever the search jumps to an unrelated structure. A real change of electronic state at a given structure shows against its single point, and is then listed as a doubt."}, "known_errors": ["Where 17 saddles from the same search were set against experiments, mostly for small molecules on silicon and metals, r²SCAN+rVV10's energy from the gas was off by 0.38 eV on average (70% of their mean size), and too low in 16. Against seven measured activation energies of eliminations from silanes, halodisilanes and germanes in the gas, r²SCAN+rVV10 with zero-point terms was off by 0.18 eV on average (8%), and missed our mark on the changes between like reactions (0.28 eV off, or about 100% of their mean size). On those molecules ωB97M-V (7%) and CCSD(T) (5%) met our marks. The highest step of one atom's removal didn't predict the measured activation energies of eight whole etches of Si and SiO₂, and missed our mark. Three of those, all by halogens or their atoms, had a stage for which no path to a stable product was found, and the other five were off by 0.8 eV on average (about 80%).", "In a random 44 steps with a whole barrier, a harder search from another seed moved that by a mean 0.04 eV (3%), and lowered no highest saddle by over 0.05 eV, but in two it found only a barrier 0.3 or 0.5 eV (5 or 48%) higher. Of eight with a partial or stray path, it lowered one by 1.05 eV (75% of those barriers' mean). Of 11 with no barrier, it gave a saddle in one. ", "Energies are electronic ones, extrapolated to no smearing, with no zero-point, thermal or entropy terms and no spin–orbit coupling. They hold for this slab and coverage, and the slab's size wasn't varied for this case."], "doubts": ["This is one patch of 1.5 nm² of one glass, whose sites differ from each other and from other patches'. It has strained small rings, and hollows about 5 Å deep."], "reacting_bonds": {"mechanism_searched": "The reacting Si atom gains Cl, and the O atom from which it parts gains H.", "site_and_mechanism": "directly", "bonds_to_form": ["Si74–Cl102", "O98–H103"], "bonds_to_break": ["Cl102–H103", "Si74–O98"]}, "outcome": "One saddle was found on the path. ", "values": [{"quantity": "barrier", "definition": "The energy of the saddle less that of the path's start.", "eV": {"r²SCAN+rVV10": 1.08, "CCSD(T) on a cluster": 1.2, "HSE06-D3(BJ)": 1.08, "rev-vdW-DF2": 1.05, "RPBE": 1.17, "ωB97M-V": 1.08}, "agreement": "The slab's 4 methods with dispersion span 0.03 eV, or 3% of r²SCAN+rVV10's value.", "zero_point_term_to_add_eV": {"r²SCAN+rVV10": 0.07}}, {"quantity": "saddle's energy from the gas", "definition": "The energy of the saddle less that of the reactants apart. It's negative where the saddle lies below the gas's level.", "eV": {"r²SCAN+rVV10": 0.56, "CCSD(T) on a cluster": 0.82, "HSE06-D3(BJ)": 0.59, "rev-vdW-DF2": 0.58, "RPBE": 1.0, "ωB97M-V": 0.67}, "agreement": "The slab's 4 methods with dispersion agree on the sign, and span 0.11 eV, or 20% of r²SCAN+rVV10's value. RPBE, without dispersion, has the same sign as r²SCAN+rVV10.", "zero_point_term_to_add_eV": {"r²SCAN+rVV10": 0.12}}, {"quantity": "reverse barrier", "definition": "The energy of the saddle less that of the path's end.", "eV": {"r²SCAN+rVV10": 0.66, "CCSD(T) on a cluster": 0.91, "HSE06-D3(BJ)": 0.68, "rev-vdW-DF2": 0.63, "RPBE": 0.71, "ωB97M-V": 0.8}, "agreement": "The slab's 4 methods with dispersion span 0.17 eV, or 26% of r²SCAN+rVV10's value.", "zero_point_term_to_add_eV": {"r²SCAN+rVV10": 0.02}}, {"quantity": "adsorption energy", "definition": "The energy of the path's start less that of the reactants apart. It's negative where the gas binds, before it reacts. Only places near the reacting sites were searched.", "eV": {"r²SCAN+rVV10": -0.52, "CCSD(T) on a cluster": -0.39, "HSE06-D3(BJ)": -0.49, "rev-vdW-DF2": -0.47, "RPBE": -0.16, "ωB97M-V": -0.4}, "agreement": "The slab's 4 methods with dispersion agree on the sign, and span 0.12 eV, or 23% of r²SCAN+rVV10's value. RPBE, without dispersion, has the same sign as r²SCAN+rVV10.", "zero_point_term_to_add_eV": {"r²SCAN+rVV10": 0.06}}, {"quantity": "reaction energy", "definition": "The energy of the products apart less that of the reactants apart. It's negative where the step releases energy. The surface after was relaxed from this path's last intermediate, and may not be in its lowest form.", "eV": {"r²SCAN+rVV10": 0.5, "CCSD(T) on a cluster": 0.48, "HSE06-D3(BJ)": 0.47, "rev-vdW-DF2": 0.5, "RPBE": 0.48, "ωB97M-V": 0.44}, "agreement": "The slab's 4 methods with dispersion agree on the sign, and span 0.06 eV, or 12% of r²SCAN+rVV10's value. RPBE, without dispersion, has the same sign as r²SCAN+rVV10.", "zero_point_term_to_add_eV": {"r²SCAN+rVV10": 0.03}}, {"quantity": "reaction energy to the lowest product found", "definition": "The same equation's energy, to the lowest product of a separate search over sites and conformers, which a learned potential proposed and DFT relaxed. No path to that product is given. This case's series take this value. Its route or site: directly. In it Si74 is bonded to O77, O78, O63 and Cl102; Cl102 is bonded to Si74. r²SCAN+rVV10 chose that product, and in RPBE the record's other one is lower.", "eV": {"r²SCAN+rVV10": 0.44, "CCSD(T) on a cluster": 0.44, "HSE06-D3(BJ)": 0.43, "rev-vdW-DF2": 0.47, "RPBE": 0.54, "ωB97M-V": 0.41}, "agreement": "The slab's 4 methods with dispersion agree on the sign, and span 0.06 eV, or 14% of r²SCAN+rVV10's value. RPBE, without dispersion, has the same sign as r²SCAN+rVV10."}, {"quantity": "reaction energy before anything leaves", "definition": "The energy of the path's end less that of the reactants apart.", "eV": {"r²SCAN+rVV10": -0.1, "CCSD(T) on a cluster": -0.09, "HSE06-D3(BJ)": -0.09, "rev-vdW-DF2": -0.05, "RPBE": 0.3, "ωB97M-V": -0.13}, "agreement": "The slab's 4 methods with dispersion agree on the sign, and span 0.08 eV. RPBE, without dispersion, has the opposite sign to r²SCAN+rVV10.", "zero_point_term_to_add_eV": {"r²SCAN+rVV10": 0.11}}, {"quantity": "desorption energy of what leaves", "definition": "The energy of the products apart less that of the path's end. It includes the surface's relaxation afterwards, and no barrier to it was searched for.", "eV": {"r²SCAN+rVV10": 0.6, "CCSD(T) on a cluster": 0.57, "HSE06-D3(BJ)": 0.56, "rev-vdW-DF2": 0.55, "RPBE": 0.19, "ωB97M-V": 0.57}, "agreement": "The slab's 4 methods with dispersion agree on the sign, and span 0.05 eV, or 8% of r²SCAN+rVV10's value. RPBE, without dispersion, has the same sign as r²SCAN+rVV10.", "zero_point_term_to_add_eV": {"r²SCAN+rVV10": -0.08}}], "rate_constants": {"about": "log₁₀ of rates in s⁻¹ over one saddle at one site, by harmonic transition-state theory. Each takes its method's energies, and r²SCAN+rVV10's quantum vibrations of the atoms that the zero-point terms cover, with those under 50 cm⁻¹ raised to that. The spread is that of the methods with dispersion. It isn't the whole error, since tunnelling, other paths, anharmonic motion and the other atoms' entropy are left out. None is given where a barrier is too low for the theory, or from a molecule that the method binds by under 3kT. They haven't been checked against measurements, and aren't rates of growth or etching.", "tables": [{"of": "From the gas over the saddle. It's for a free site and an ideal gas at 1 Torr, and holds while adsorbed molecules mostly desorb again. None is given where they would mostly fill the site.", "rates": [{"celsius": 25, "log10_per_second": {"r²SCAN+rVV10": -9.2, "CCSD(T) on a cluster": -13.5, "HSE06-D3(BJ)": -9.7, "rev-vdW-DF2": -9.5, "RPBE": -16.7, "ωB97M-V": -11.1}, "spread_in_decades": 4.3}, {"celsius": 250, "log10_per_second": {"r²SCAN+rVV10": -4.4, "CCSD(T) on a cluster": -6.9, "HSE06-D3(BJ)": -4.7, "rev-vdW-DF2": -4.6, "RPBE": -8.7, "ωB97M-V": -5.5}, "spread_in_decades": 2.5}, {"celsius": 600, "log10_per_second": {"r²SCAN+rVV10": -1.8, "CCSD(T) on a cluster": -3.3, "HSE06-D3(BJ)": -2.0, "rev-vdW-DF2": -1.9, "RPBE": -4.4, "ωB97M-V": -2.5}, "spread_in_decades": 1.5}]}, {"of": "From the path's start over the saddle. The molecule can desorb instead, so this doesn't rank gases by how readily they react.", "rates": [{"celsius": 25, "log10_per_second": {"r²SCAN+rVV10": -7.3, "CCSD(T) on a cluster": -9.5, "HSE06-D3(BJ)": -7.4, "rev-vdW-DF2": -6.8, "RPBE": -8.8, "ωB97M-V": -7.3}, "spread_in_decades": 2.7}, {"celsius": 250, "log10_per_second": {"r²SCAN+rVV10": 1.0, "CCSD(T) on a cluster": -0.2, "HSE06-D3(BJ)": 0.9, "rev-vdW-DF2": 1.3, "RPBE": null, "ωB97M-V": 1.0}, "spread_in_decades": 1.5}, {"celsius": 600, "log10_per_second": {"r²SCAN+rVV10": 5.3, "CCSD(T) on a cluster": 4.6, "HSE06-D3(BJ)": 5.3, "rev-vdW-DF2": 5.5, "RPBE": null, "ωB97M-V": 5.3}, "spread_in_decades": 0.9}]}, {"of": "Backwards from the path's end over the saddle. The molecule can desorb instead, so this doesn't rank gases by how readily they react.", "rates": [{"celsius": 25, "log10_per_second": {"r²SCAN+rVV10": 0.1, "CCSD(T) on a cluster": -4.1, "HSE06-D3(BJ)": -0.2, "rev-vdW-DF2": 0.7, "RPBE": -0.7, "ωB97M-V": -2.3}, "spread_in_decades": 4.8}, {"celsius": 250, "log10_per_second": {"r²SCAN+rVV10": 4.7, "CCSD(T) on a cluster": 2.3, "HSE06-D3(BJ)": 4.5, "rev-vdW-DF2": 5.0, "RPBE": null, "ωB97M-V": 3.3}, "spread_in_decades": 2.7}, {"celsius": 600, "log10_per_second": {"r²SCAN+rVV10": 7.0, "CCSD(T) on a cluster": 5.6, "HSE06-D3(BJ)": 6.9, "rev-vdW-DF2": 7.2, "RPBE": null, "ωB97M-V": 6.2}, "spread_in_decades": 1.6}]}]}, "notes": ["Where two minima follow each other on the path, the saddle between them wasn't located. They can differ in conformation or in bonding.", "No saddle was located between intermediate 1 and intermediate 2. But a chain of 40 DFT points joins them, in steps of at most 0.45 Å for an atom and 0.15 Å for a bond, and in r²SCAN+rVV10 its top lies at +0.44 eV, against +0.56 eV for the saddle."], "states": {"about": "All of these are r²SCAN+rVV10's, unless a key names another method. An atom's number is its place in the cell, and a bonded neighbour is any atom within about 1.3 times the sum of the covalent radii, which at a saddle can be a mere contact. Energies count from the surface before the step, with any arriving gas far away. An imaginary wavenumber is from DFT's curvature along a direction that the optimiser's model gave, so its size is a lower limit. Stiff vibrations are the harmonic ones above 1300 cm⁻¹, of the atoms around the reacting bonds alone. A slab's gap and edges are those of the whole thin slab at its k-points, surface states and underside included, so they aren't the material's own. Where a molecule has no bound empty level, its LUMO is a state of its box. The dipole is the whole cell's, and is positive where its positive end is on top.", "in_order": [{"state": "the surface before the step", "is": "a minimum", "lengths_Å": {"Si74–O98": 1.59}, "stiff_vibrations_per_cm": [3478], "bonded_neighbours_Å": {"Si74": "O98 1.59, O77 1.61, O78 1.64, O63 1.65", "O98": "H99 0.98, Si74 1.59"}, "bader_charges_e": {"Si74": 3.35, "O98": -1.49}, "gap_eV": {"r²SCAN+rVV10": 6.22, "HSE06-D3(BJ)": 7.34}, "band_edges_from_the_vacuum_eV": {"r²SCAN+rVV10": {"highest_filled": -8.15, "lowest_empty": -1.93}, "HSE06-D3(BJ)": {"highest_filled": -9.09, "lowest_empty": -1.75}}, "dipole_e_Å": -0.49}, {"state": "the arriving gas", "is": "a molecule of HCl", "lengths_Å": {"Cl102–H103": 1.28}, "stiff_vibrations_per_cm": [2974], "bonded_neighbours_Å": {"Cl102": "H103 1.28", "H103": "Cl102 1.28"}, "bader_charges_e": {"Cl102": -0.29, "H103": 0.29}, "homo_lumo_gap_eV": {"r²SCAN+rVV10": 7.77, "HSE06-D3(BJ)": 8.29}}, {"state": "the path's start", "is": "a minimum", "energy_eV": -0.52, "lengths_Å": {"Si74–Cl102": 3.97, "O98–H103": 1.63, "Cl102–H103": 1.34, "Si74–O98": 1.62}, "stiff_vibrations_per_cm": [2166, 3204], "bonded_neighbours_Å": {"Si74": "O77 1.61, O98 1.62, O78 1.63, O63 1.64", "O98": "H99 0.99, Si74 1.62", "Cl102": "H103 1.34", "H103": "Cl102 1.34"}, "bader_charges_e": {"Si74": 3.35, "O98": -1.47, "Cl102": -0.46, "H103": 0.43, "sum over the atoms from the gas": -0.03}, "gap_eV": {"r²SCAN+rVV10": 6.37, "HSE06-D3(BJ)": 7.3}, "dipole_e_Å": -0.68}, {"state": "the saddle", "is": "a saddle", "energy_eV": 0.56, "lengths_Å": {"Si74–Cl102": 2.52, "O98–H103": 0.99, "Cl102–H103": 2.04, "Si74–O98": 1.77}, "angles_deg": {"H103–Cl102–Si74": 57, "O98–Si74–Cl102": 75, "Cl102–H103–O98": 121, "Si74–O98–H103": 104}, "imaginary_wavenumber_per_cm": 119, "stiff_vibrations_per_cm": [1631, 2426, 3318], "bonded_neighbours_Å": {"Si74": "O77 1.61, O78 1.64, O63 1.67, O98 1.77, Cl102 2.52", "O98": "H103 0.99, H99 1.04, Si74 1.77", "Cl102": "Si74 2.52", "H103": "O98 0.99"}, "bader_charges_e": {"Si74": 3.29, "O98": -1.37, "Cl102": -0.75, "H103": 0.64}, "gap_eV": {"r²SCAN+rVV10": 5.38, "HSE06-D3(BJ)": 6.24}, "dipole_e_Å": -0.61}, {"state": "intermediate 1", "is": "a minimum", "energy_eV": 0.27, "lengths_Å": {"Si74–Cl102": 2.16, "O98–H103": 0.97, "Cl102–H103": 2.7, "Si74–O98": 1.98}}, {"state": "intermediate 2", "is": "a point with small forces, and perhaps no true minimum", "energy_eV": 0.14, "lengths_Å": {"Si74–Cl102": 2.02, "O98–H103": 0.96, "Cl102–H103": 3.79, "Si74–O98": 4.18}, "stiff_vibrations_per_cm": [1660, 3727, 3861], "bonded_neighbours_Å": {"Si74": "O77 1.61, O78 1.62, O63 1.64, Cl102 2.02", "O98": "H103 0.96, H99 0.97", "Cl102": "Si74 2.02", "H103": "O98 0.96"}, "bader_charges_e": {"Si74": 3.29, "O98": -1.17, "Cl102": -0.78, "H103": 0.57}, "gap_eV": {"r²SCAN+rVV10": 5.29, "HSE06-D3(BJ)": 6.48}, "dipole_e_Å": -0.33}, {"state": "the path's end", "is": "a minimum", "energy_eV": -0.1, "lengths_Å": {"Si74–Cl102": 2.02, "O98–H103": 0.97, "Cl102–H103": 5.12, "Si74–O98": 4.71}, "stiff_vibrations_per_cm": [1647, 3753, 3849], "bonded_neighbours_Å": {"Si74": "O77 1.61, O78 1.62, O63 1.64, Cl102 2.02", "O98": "H99 0.96, H103 0.97", "Cl102": "Si74 2.02", "H103": "O98 0.97"}, "bader_charges_e": {"Si74": 3.29, "O98": -1.17, "Cl102": -0.78, "H103": 0.6}, "gap_eV": {"r²SCAN+rVV10": 5.93, "HSE06-D3(BJ)": 7.04}, "dipole_e_Å": -0.48}, {"state": "the surface after the step", "is": "a minimum", "lengths_Å": {"Si74–Cl102": 2.02}, "bonded_neighbours_Å": {"Si74": "O77 1.61, O78 1.62, O63 1.64, Cl102 2.02", "Cl102": "Si74 2.02"}, "bader_charges_e": {"Si74": 3.29, "Cl102": -0.78}, "gap_eV": {"r²SCAN+rVV10": 6.21, "HSE06-D3(BJ)": 7.14}, "band_edges_from_the_vacuum_eV": {"r²SCAN+rVV10": {"highest_filled": -7.86, "lowest_empty": -1.65}, "HSE06-D3(BJ)": {"highest_filled": -8.62, "lowest_empty": -1.48}}, "dipole_e_Å": -0.25}, {"state": "the leaving gas", "is": "a molecule of H₂O", "lengths_Å": {"O98–H103": 0.96}, "stiff_vibrations_per_cm": [1642, 3810, 3911], "bonded_neighbours_Å": {"O98": "H99 0.96, H103 0.96", "H103": "O98 0.96"}, "bader_charges_e": {"O98": -1.13, "H103": 0.57}, "homo_lumo_gap_eV": {"r²SCAN+rVV10": 7.22, "HSE06-D3(BJ)": 7.97}}]}, "structures": {"about": "Positions in Å of the reacting groups and the atoms that hold them, with the vacuum along +z. The minima and saddles are r²SCAN+rVV10's. The slab is periodic in its plane, so two bonded atoms may be printed a cell apart.", "the path's start": "O63 7.14 2.77 13.52; Si74 7.41 1.84 14.84; O77 6.24 0.74 14.95; O78 8.76 0.93 14.82; O98 7.40 2.79 16.15; H99 7.55 3.75 15.95; Cl102 9.78 2.72 17.90; H103 8.66 2.65 17.17", "the saddle": "O63 7.12 2.72 13.53; Si74 7.35 1.83 14.93; O77 6.16 0.75 15.02; O78 8.68 0.95 14.55; O98 6.73 3.22 15.84; H99 7.31 4.07 15.69; Cl102 8.20 1.48 17.28; H103 6.89 2.97 16.79", "the path's end": "O63 7.05 2.81 13.50; Si74 7.33 1.90 14.84; O77 6.19 0.77 14.86; O78 8.74 1.10 14.86; O98 4.70 5.79 14.42; H99 4.76 5.46 13.52; Cl102 7.08 2.97 16.54; H103 3.98 6.42 14.39"}, "run_times": ["search for the step's paths with the learned potential PET-MAD and D3(BJ) (103 atoms): 4,243 s on 16 vCPUs (AMD EPYC).", "starts for a second search with the learned potential PET-MAD and D3(BJ) (103 atoms): 295 s on 8 vCPUs (Intel Xeon).", "searches for saddles and their ends with a learned potential, and not DFT (103 atoms): 75 s on one shared H100.", "single points on a second search's paths with the learned potential PET-MAD and D3(BJ) (103 atoms): 126 s on 4 vCPUs (AMD EPYC).", "r²SCAN+rVV10 relaxation, with the learned potential PET-MAD choosing the steps, 13 runs (100 to 103 atoms): 41 to 150 s each on 16 vCPUs (AMD EPYC, AMD EPYC 9755, Intel Xeon).", "r²SCAN+rVV10 single point, with a search for lower electronic states, 23 runs (100 to 103 atoms): 40 to 157 s each on 16 vCPUs (AMD EPYC, AMD EPYC 9755, Intel Xeon, Intel Xeon 6975P-C).", "r²SCAN+rVV10 relaxation of a molecule in the DFT code, with the learned potential PET-MAD choosing the steps, 3 runs (2 to 3 atoms): 11 to 26 s each on 8 vCPUs (AMD EPYC).", "r²SCAN+rVV10 single point of a molecule in the DFT code, with a search for lower electronic states, 3 runs (2 to 3 atoms): 14 to 17 s each on 8 vCPUs (AMD EPYC).", "r²SCAN+rVV10 search for saddles and their ends in the DFT code, with the learned potential PET-MAD choosing the steps (103 atoms): 4,075 s on 16 vCPUs (AMD EPYC).", "search for the lowest product with the learned potential PET-MAD and D3(BJ) (103 atoms): 639 s on 16 vCPUs (AMD EPYC).", "first guesses at the step's saddles with the learned potential PET-MAD and D3(BJ) (103 atoms): 470 s on 16 vCPUs (AMD EPYC).", "relaxations with a learned potential, and not DFT (100 atoms): 32 s on one shared H100.", "checks of the proposed structures with the learned potential PET-MAD and D3(BJ) (103 atoms): 57 s on 8 vCPUs (AMD EPYC).", "rev-vdW-DF2 single point, with a search for lower electronic states, 3 runs (100 to 103 atoms): 34 to 88 s each on 16 vCPUs (AMD EPYC, Intel Xeon Platinum 8259CL).", "RPBE single point, with a search for lower electronic states, 3 runs (100 to 103 atoms): 28 to 31 s each on 16 vCPUs (AMD EPYC, Intel Xeon 6975P-C).", "HSE06-D3(BJ) single point, with a search for lower electronic states, 2 runs (100 to 103 atoms): 14 to 17 s each on one H100.", "ωB97M-V single point, with a search for lower electronic states, 3 runs (100 to 103 atoms): 23 to 31 s each on one H100.", "rev-vdW-DF2 single point of a molecule in the DFT code, with a search for lower electronic states, 3 runs (2 to 3 atoms): 9 to 18 s each on 8 vCPUs (AMD EPYC).", "RPBE single point of a molecule in the DFT code, with a search for lower electronic states, 3 runs (2 to 3 atoms): 6 to 69 s each on 8 vCPUs (AMD EPYC, Intel Xeon).", "HSE06-D3(BJ) single point of a molecule in the DFT code, with a search for lower electronic states, 3 runs (2 to 3 atoms): 14 to 18 s each on 8 vCPUs (AMD EPYC, Intel Xeon).", "ωB97M-V single point of a molecule in the DFT code, with a search for lower electronic states, 3 runs (2 to 3 atoms): 33 to 95 s each on 8 vCPUs (AMD EPYC, Intel Xeon).", "HSE06-D3(BJ) single point, with a search for lower electronic states (101 atoms): 22 s on one H200.", "rev-vdW-DF2 single points on 5 structures in the DFT code, with a search for lower electronic states (103 atoms): 169 s on 16 vCPUs (AMD EPYC).", "RPBE single points on 5 structures in the DFT code, with a search for lower electronic states (103 atoms): 199 s on 16 vCPUs (Intel Xeon).", "HSE06-D3(BJ) single points on 5 structures in the DFT code, with a search for lower electronic states (103 atoms): 86 s on one H200.", "ωB97M-V single points on 5 structures in the DFT code, with a search for lower electronic states (103 atoms): 107 s on one H200.", "r²SCAN+rVV10 force constants by finite differences in the DFT code, 11 runs (100 to 103 atoms): 187 to 891 s each on 16 vCPUs (AMD EPYC, Intel Xeon, Intel Xeon Platinum 8259CL).", "r²SCAN+rVV10 force constants by finite differences in the DFT code, 3 runs (2 to 3 atoms): 27 to 130 s each on 8 vCPUs (AMD EPYC, Intel Xeon).", "r²SCAN+rVV10 search for a saddle and its ends in the DFT code, with the learned potential PET-MAD choosing the steps, 2 runs (103 atoms): 106 to 373 s each on 16 vCPUs (AMD EPYC 9755).", "r²SCAN+rVV10 chain of points between two minima in the DFT code, with the learned potential PET-MAD choosing the steps (103 atoms): 606 s on 16 vCPUs (AMD EPYC 9755).", "rev-vdW-DF2 single points on 4 structures in the DFT code, with a search for lower electronic states (103 atoms): 90 s on 16 vCPUs (AMD EPYC).", "RPBE single points on 4 structures in the DFT code, with a search for lower electronic states (103 atoms): 67 s on 16 vCPUs (AMD EPYC).", "HSE06-D3(BJ) single points on 4 structures in the DFT code, with a search for lower electronic states (103 atoms): 53 s on one H100.", "ωB97M-V single points on 4 structures in the DFT code, with a search for lower electronic states (103 atoms): 91 s on one H100.", "single points of a molecule or a capped cluster in HSE06-D3(BJ), ωB97M-V, r²SCAN+rVV10, in a triple-zeta basis, in the DFT code, 9 runs (2 to 11 atoms): 3 to 12 s each on 8 vCPUs (AMD EPYC, AMD EPYC 9755, Intel Xeon).", "CCSD(T) of a molecule or a capped cluster in a triple-zeta basis, with MP2 in a quadruple-zeta one, in the DFT code, 5 runs (2 to 9 atoms): 3 to 48 s each on 8 vCPUs (AMD EPYC, AMD EPYC 9755, Intel Xeon).", "CCSD(T) of a molecule or a capped cluster in a triple-zeta basis, with MP2 in a quadruple-zeta one, in the DFT code, 4 runs (11 atoms): 20 to 46 s each on 16 vCPUs (Intel Xeon, Intel Xeon 6975P-C)."]}